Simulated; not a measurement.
{"formula": "LaFe4Sb12", "space_group": "Im-3", "property": "sound speeds, the Debye temperature, and rough estimates of the thermal conductivity", "method": {"name": "Christoffel's equation for sound, starting from the crystal as relaxed in BLYP", "program": "dft", "run_in": "BLYP", "by_quantity": ["Debye temperature, longitudinal speed of sound, transverse speed of sound: BLYP, from the elastic constants"], "in_general": "The elastic constants, from strained cells in the ground state's own method, give the speeds and the Debye temperature. Cahill's model gives the conductivity of a glass, and Slack's formula a rough one for the crystal, with no scattering calculated and the anharmonicity guessed from Poisson's ratio. In our test on 51 measured crystals, with r²SCAN's elastic constants, Slack's was typically off by a factor of 2.6, either way. The ground state's own program gives the stresses. Our own scripts fit the elastic constants to them, and apply the published formulas."}, "values": {"longitudinal_sound_speed_of_a_polycrystal_in_km/s": 4.27, "shear_sound_speed_of_a_polycrystal_in_km/s": 2.57, "Debye_mean_of_the_sound_speeds_in_km/s": 2.83, "highest_sound_speed_in_any_direction_in_km/s": 4.54, "lowest_sound_speed_in_any_direction_in_km/s": 2.37, "acoustic_impedance_of_a_polycrystal_in_MRayl": 31.0, "Debye_temperature_from_the_elastic_constants_in_K": 290, "least_lattice_thermal_conductivity_at_300_K_by_Cahill's_model_in_W/(m_K)": 0.59, "lattice_thermal_conductivity_at_300_K_by_Slack's_formula_in_W/(m_K)": null}, "structure": {"cell": {"a": 9.41}, "sites": [["La", "2a", 0, 0, 0], ["Fe", "8c", 0.25, 0.25, 0.25], ["Sb", "24g", 0, 0.1616, 0.3342]], "relaxed_in": "BLYP", "starting_structure": "a calculated one from the Materials Project"}, "notes_on_the_results": {"notes": ["Sound, from the elastic constants by the DFT code's BLYP: in a polycrystal 4.27 km/s lengthwise and 2.57 in shear, from a bulk modulus of 68.4 GPa, a shear modulus of 48.1 GPa and a density of 7.27 g/cm³. Its acoustic impedance is 31.0 MRayl.", "The three waves' speeds in km/s are 4.54, 2.37 and 2.37 along a. Over all directions they range from 2.37 to 4.54.", "Debye temperature: 290 K, from a mean speed of 2.83 km/s, which is over the single crystal's directions and weights the slowest waves most.", "Cahill's model gives 0.59 W/(m K) at 300 K for the conductivity that its lattice would have as a glass, which is roughly the least that it could have.", "In BLYP it is a metal, whose electrons carry and scatter heat, so Slack's estimate is left out."]}, "run_times": {"this_calculation": ["BLYP relaxation in a fixed cell for the elastic constants, 3 runs (17 atoms, 9×9×9 k-mesh, spin-polarised): from 2.4 min (3 steps) to 30 min (5 steps) on 16 vCPUs, summing to 46 min."]}}